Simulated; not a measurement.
{"formula": "TiTaMnCo", "space_group": "P4mm", "property": "Bader charges", "method": {"name": "r²SCAN, with Bader's analysis of the density", "program": "our DFT code", "known_error": "In our tests on over 100 crystals, our DFT code's and VASP's mean charges of an element differed by 0.01 e in the median, and by about 0.3 e at most, in perchlorates, where our DFT code's match a calculation with all the electrons."}, "notes": ["A Bader charge is not an oxidation state: in a salt it's usually smaller, and in an alloy it also counts how the atoms share the space.", "Our own script averages the atoms' charges, and gives any maximum of the density on a bond between two like atoms of a non-metal or metalloid to those atoms.", "Electrons between the atoms, as in an electride, count as an atom's unless the density has a maximum there.", "The values leave out spin–orbit coupling.", "The remaining notes are on the crystal's structure and ground state.", "r²SCAN puts the magnetic metals Cr, Fe and Co too low in energy beside many of their compounds, so one that has been made can seem unstable, most of all where that element is among its competing phases.", "r²SCAN can give a metal moments that are too large, or that the real one lacks, and can choose the wrong order."], "values": {"mean_charges_e": {"Ti": 1.28, "Ta": 0.76, "Mn": -0.93, "Co": -1.11}, "mean_basin_volumes_Å3": {"Ti": 9.9, "Ta": 14.6, "Mn": 14.9, "Co": 15.5}}, "structure": {"cell": {"a": 3.027, "c": 5.986}, "sites": [["Ti", "1a", 0, 0, 0], ["Ta", "1a", 0, 0, 0.4903], ["Mn", "1b", 0.5, 0.5, 0.2445], ["Co", "1b", 0.5, 0.5, 0.7495]], "relaxed_in": "r²SCAN", "starting_structure": "a calculated one from the Alexandria database"}, "ground_state": {"method": "r²SCAN", "program": "our DFT code", "energy_above_hull_meV_per_atom": 45, "magnetic_order": "ferromagnetic"}, "run_times": {"this_property": ["Our DFT code, r²SCAN single point with Bader charges (4 atoms, 3,872 k-points, spin-polarised): 3.0 min on 4 vCPUs (AMD EPYC)."]}}